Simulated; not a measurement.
{"material": "monolayer BiOCl on TiN(110)", "family": "contacts to monolayer semiconductors", "design": {"channel": "BiOCl", "contact": "TiN", "face": "(110)"}, "system": "monolayer BiOCl on TiN(110)", "channel": "BiOCl", "contact": "TiN", "contact_structure": "rock salt", "contact_face": "(110)", "method": "One unstrained sheet on a slab of the contact, relaxed in r²SCAN+rVV10 by our DFT code, with 0.1 eV of Gaussian smearing, from a structure that the learned potential PET-MAD had chosen and relaxed. The Fermi level and the electrostatic potential are from r²SCAN+rVV10 single points in our DFT code. The work of separation is from r²SCAN+rVV10 single points on the whole and its two parts, in our DFT code. The free sheet's HSE06 band edges, from our DFT code, with spin–orbit shifts from HSE06 runs with and without the coupling in our DFT code, are placed by the electrostatic potential at the sheet's innermost atoms. The values are the cells' weighted mean. The check against measurements used spin–orbit shifts from r²SCAN+rVV10 in VASP, and wasn't repeated with the shifts that are used here.", "check_against_measurements": {"summary": "Against published spectra of 18 monolayers on clean conductors (such as those of Bruix et al.), hole barriers were 0.20 eV off (root mean square, and 0.64 at worst), and the change from one channel to another 0.13 eV off, while three monolayer transistors' electron barriers (Xing et al. and Liu et al.) were 0.16 to 0.63 eV under the calculated ones. The change from one contact to another is much less sure: in those spectra it was 0.23 eV off, no better than predicting no change (0.20), and in devices, mostly of thicker flakes that were calculated as one sheet, it was 0.34 eV off against 0.42, a gain that rests on one laboratory's series, with only 5 of 14 large calculated changes measured at half their size or more. One more measured contact gave no result, as its relaxation didn't settle. A later comparison, with one spectrum each of MoSSe, WSSe, PtTe₂, phosphorene, arsenene and PbI₂ (such as that of Sakano et al.), was worse: their hole barriers were 0.38 eV off (0.73 for phosphorene), and a change of channel 0.41 eV, against 0.73 for predicting none. Beyond those, only the dichalcogenides of Mo and W, PtSe₂, InSe and GaSe were compared. The other properties, the metallic compounds and most of the other contacts weren't.", "properties": {"electron barrier": {"bar": "missed, with an error of 0.23 eV in a change of contact in spectra, against 0.20 for predicting no change, though it met the bar in devices and, over all the spectra, for a change of channel", "least_change_taken_as_resolved": "0.45 eV"}, "hole barrier": {"bar": "missed, with an error of 0.23 eV in a change of contact in spectra, against 0.20 for predicting no change, though it met the bar in devices and, over all the spectra, for a change of channel", "least_change_taken_as_resolved": "0.45 eV"}}, "failed": {"a barrier's change between two contacts, against spectra": "an error in a change of 0.23 eV, against a bar of 0.40 and 0.20 for predicting no change, though it beat that against devices"}}, "limits": "This is an ideal, clean and static contact to an undoped sheet, unlike a metal that is evaporated straight onto one. The free sheet's edges are moved rigidly, which leaves out the contact's screening of the gap and the mixing of their states. Barriers read from transistors can be far lower. Only pure Fe, Co and Ni have spin, and no charge density wave is looked for, though a contact's free top layer can relax into one. The sheet can shift one thin slab's work function by up to about 0.3 eV.", "caution": "Some of these results are doubtful; see the notes after them.", "definitions": "The electron barrier is the sheet's conduction edge less the Fermi level, and the hole barrier the Fermi level less its valence edge. The spacing is between the two facing planes of atoms. The work of separation parts the two without letting either relax.", "free_sheet": {"structure": "matlockite type", "lattice_A": [3.851, 3.851], "ionisation_energy_eV": 8.152, "electron_affinity_eV": 4.731}, "values": {"electron_barrier_eV": -0.175, "hole_barrier_eV": 3.597, "work_function_of_slab_underside_eV": 3.103, "vacuum_level_change_on_adding_sheet_eV": 1.469, "rigid_work_of_separation_J_per_m2": 2.474, "spacing_between_outer_planes_A": 2.279}, "cells": [{"contact_thickness": "6 planes", "contact_strains": [0.0192, -0.039], "area_A2": 74.17, "weight": 0.5, "values": {"electron_barrier_eV": -0.178, "hole_barrier_eV": 3.6, "work_function_of_slab_underside_eV": 3.03, "vacuum_level_change_on_adding_sheet_eV": 1.535, "rigid_work_of_separation_J_per_m2": 2.457, "spacing_between_outer_planes_A": 2.28}, "largest_force_eV_per_A": 0.019, "structure_from_learned_potential": {"cell_A": [[3.851, 7.703, 0.0], [-7.703, 3.851, 0.0], [0.0, 0.0, 29.538]], "symbols": ["Bi", "Cl", "Bi", "O", "O", "Cl", "Bi", "Cl", "Bi", "O", "O", "Cl", "Bi", "Cl", "Bi", "O", "O", "Cl", "Bi", "Cl", "Bi", "O", "O", "Cl", "Bi", "Cl", "Bi", "O", "O", "Cl", "Ti", "Ti", "Ti", "Ti", "Ti", "Ti", "N", "N", "N", "N", "N", "N", "Ti", "Ti", "Ti", "Ti", "Ti", "Ti", "N", "N", "N", "N", "N", "N", "Ti", "Ti", "Ti", "Ti", "Ti", "Ti", "N", "N", "N", "N", "N", "N", "Ti", "Ti", "Ti", "Ti", "Ti", "Ti", "N", "N", "N", "N", "N", "N", "Ti", "Ti", "Ti", "Ti", "Ti", "Ti", "N", "N", "N", "N", "N", "N", "Ti", "Ti", "Ti", "Ti", "Ti", "Ti", "N", "N", "N", "N", "N", "N"], "positions_A": [[-4.152, 10.259, 21.116], [-2.274, 12.209, 22.537], [-2.233, 12.271, 18.627], [-4.127, 12.189, 19.856], [-2.224, 10.275, 19.782], [-3.809, 10.692, 16.874], [-4.175, 14.128, 21.175], [-2.248, 16.079, 22.516], [-2.304, 16.064, 18.637], [-4.222, 16.064, 19.856], [-2.228, 14.182, 19.885], [-4.171, 14.124, 17.348], [-0.346, 6.444, 21.118], [1.604, 8.325, 22.517], [1.656, 8.34, 18.636], [-0.342, 8.337, 19.794], [1.602, 6.423, 19.87], [-0.676, 5.999, 16.873], [-0.344, 10.265, 21.131], [1.631, 12.196, 22.538], [1.586, 12.133, 18.629], [-0.321, 12.203, 19.934], [1.582, 10.221, 19.885], [-0.073, 9.794, 16.58], [-0.302, 14.141, 21.129], [1.603, 16.053, 22.518], [1.604, 16.055, 18.571], [-0.302, 16.068, 19.79], [1.581, 14.128, 19.781], [-0.574, 14.609, 16.578], [1.967, 3.814, 14.421], [0.002, -0.015, 14.405], [-0.651, 5.149, 14.405], [-2.613, 1.321, 14.422], [-3.244, 6.425, 14.41], [-5.106, 2.562, 14.411], [-4.174, 4.494, 14.454], [-2.248, 8.346, 14.485], [0.954, 1.895, 14.491], [2.842, 5.712, 14.442], [-1.598, 3.242, 14.491], [0.366, 7.13, 14.442], [-3.532, 8.978, 13.116], [-5.463, 5.122, 13.108], [1.602, 6.419, 13.102], [-0.324, 2.569, 13.131], [-0.968, 7.714, 13.117], [-2.887, 3.866, 13.107], [-1.918, 5.782, 13.05], [-0.0, 9.637, 13.023], [-4.494, 7.05, 13.023], [-2.577, 10.906, 13.049], [0.639, 4.488, 13.065], [2.568, 8.346, 13.065], [-5.135, 2.568, 11.533], [-3.21, 6.419, 11.533], [0.0, 0.0, 11.533], [1.926, 3.852, 11.533], [-2.568, 1.284, 11.533], [-0.642, 5.135, 11.533], [0.321, 7.061, 11.504], [-1.605, 3.21, 11.504], [-2.247, 8.345, 11.504], [-4.172, 4.493, 11.504], [2.889, 5.777, 11.504], [0.963, 1.926, 11.504], [-2.889, 3.852, 9.973], [-0.963, 7.703, 9.973], [-5.456, 5.135, 9.973], [-3.53, 8.987, 9.973], [-0.321, 2.568, 9.973], [1.605, 6.419, 9.973], [-1.284, 0.642, 10.002], [0.642, 4.493, 10.002], [-3.852, 1.926, 10.002], [-1.926, 5.777, 10.002], [-6.419, 3.21, 10.002], [-4.493, 7.061, 10.002], [-0.642, 5.135, 8.4], [1.284, 8.987, 8.4], [-3.21, 6.419, 8.4], [-1.284, 10.271, 8.4], [1.926, 3.852, 8.4], [3.852, 7.703, 8.4], [0.963, 1.926, 8.472], [2.889, 5.777, 8.472], [-1.605, 3.21, 8.472], [0.321, 7.061, 8.472], [-4.172, 4.493, 8.472], [-2.247, 8.345, 8.472], [1.605, 6.419, 7.137], [-0.321, 2.568, 7.137], [-0.963, 7.703, 7.137], [-2.889, 3.852, 7.137], [-3.53, 8.987, 7.137], [-5.456, 5.135, 7.137], [-4.493, 7.061, 7.0], [-2.568, 10.912, 7.0], [0.642, 4.493, 7.0], [2.568, 8.345, 7.0], [-1.926, 5.777, 7.0], [0.0, 9.629, 7.0]]}, "structure_after_dft": {"cell_A": [[3.851, 7.703, 0.0], [-7.703, 3.851, 0.0], [0.0, 0.0, 29.538]], "symbols": ["Bi", "Cl", "Bi", "O", "O", "Cl", "Bi", "Cl", "Bi", "O", "O", "Cl", "Bi", "Cl", "Bi", "O", "O", "Cl", "Bi", "Cl", "Bi", "O", "O", "Cl", "Bi", "Cl", "Bi", "O", "O", "Cl", "Ti", "Ti", "Ti", "Ti", "Ti", "Ti", "N", "N", "N", "N", "N", "N", "Ti", "Ti", "Ti", "Ti", "Ti", "Ti", "N", "N", "N", "N", "N", "N", "Ti", "Ti", "Ti", "Ti", "Ti", "Ti", "N", "N", "N", "N", "N", "N", "Ti", "Ti", "Ti", "Ti", "Ti", "Ti", "N", "N", "N", "N", "N", "N", "Ti", "Ti", "Ti", "Ti", "Ti", "Ti", "N", "N", "N", "N", "N", "N", "Ti", "Ti", "Ti", "Ti", "Ti", "Ti", "N", "N", "N", "N", "N", "N"], "positions_A": [[-4.16, 10.306, 21.311], [-2.292, 12.219, 22.733], [-1.88, 12.253, 18.613], [-4.252, 12.181, 20.134], [-2.126, 10.225, 19.937], [-2.969, 10.7, 16.476], [-4.182, 14.106, 21.301], [-2.229, 16.103, 22.732], [-2.355, 16.018, 18.868], [-4.102, 16.031, 20.131], [-2.136, 14.193, 20.027], [-4.166, 14.101, 17.453], [-0.336, 6.35, 21.309], [1.578, 8.252, 22.735], [1.704, 8.344, 18.87], [-0.341, 8.212, 19.922], [1.602, 6.403, 20.081], [-1.524, 5.978, 16.479], [-0.349, 10.223, 21.372], [1.644, 12.139, 22.734], [1.223, 12.126, 18.606], [-0.324, 12.177, 20.35], [1.486, 10.164, 20.03], [0.116, 9.569, 16.485], [-0.302, 14.137, 21.37], [1.6, 16.027, 22.709], [1.6, 16.034, 18.801], [-0.31, 16.144, 19.925], [1.473, 14.13, 19.925], [-0.756, 14.828, 16.478], [1.951, 3.826, 14.376], [0.028, 0.018, 14.367], [-0.67, 5.117, 14.367], [-2.593, 1.311, 14.377], [-3.188, 6.458, 14.465], [-5.157, 2.529, 14.465], [-4.172, 4.494, 14.408], [-2.247, 8.345, 14.396], [0.958, 1.906, 14.388], [2.875, 5.753, 14.365], [-1.6, 3.228, 14.389], [0.334, 7.085, 14.366], [-3.532, 8.984, 13.046], [-5.438, 5.124, 13.072], [1.605, 6.419, 13.085], [-0.321, 2.568, 13.064], [-0.961, 7.706, 13.047], [-2.907, 3.863, 13.072], [-1.922, 5.776, 13.012], [-0.002, 9.632, 13.014], [-4.492, 7.058, 13.013], [-2.571, 10.914, 13.012], [0.647, 4.493, 13.0], [2.563, 8.345, 13.0], [-5.135, 2.568, 11.499], [-3.21, 6.419, 11.499], [0.0, 0.0, 11.499], [1.926, 3.852, 11.499], [-2.568, 1.284, 11.499], [-0.642, 5.135, 11.499], [0.321, 7.061, 11.465], [-1.605, 3.21, 11.465], [-2.247, 8.345, 11.465], [-4.172, 4.493, 11.465], [2.889, 5.777, 11.465], [0.963, 1.926, 11.465], [-2.889, 3.852, 9.952], [-0.963, 7.703, 9.952], [-5.456, 5.135, 9.952], [-3.53, 8.987, 9.952], [-0.321, 2.568, 9.952], [1.605, 6.419, 9.952], [-1.284, 0.642, 9.965], [0.642, 4.493, 9.965], [-3.852, 1.926, 9.965], [-1.926, 5.777, 9.965], [-6.419, 3.21, 9.965], [-4.493, 7.061, 9.965], [-0.642, 5.135, 8.373], [1.284, 8.987, 8.373], [-3.21, 6.419, 8.373], [-1.284, 10.271, 8.373], [1.926, 3.852, 8.373], [3.852, 7.703, 8.373], [0.963, 1.926, 8.447], [2.889, 5.777, 8.447], [-1.605, 3.21, 8.447], [0.321, 7.061, 8.447], [-4.172, 4.493, 8.447], [-2.247, 8.345, 8.447], [1.605, 6.419, 7.1], [-0.321, 2.568, 7.1], [-0.963, 7.703, 7.1], [-2.889, 3.852, 7.1], [-3.53, 8.987, 7.1], [-5.456, 5.135, 7.1], [-4.493, 7.061, 6.985], [-2.568, 10.912, 6.985], [0.642, 4.493, 6.985], [2.568, 8.345, 6.985], [-1.926, 5.777, 6.985], [0.0, 9.629, 6.985]]}}, {"contact_thickness": "7 planes", "contact_strains": [0.0192, -0.039], "area_A2": 74.17, "weight": 0.5, "values": {"electron_barrier_eV": -0.172, "hole_barrier_eV": 3.594, "work_function_of_slab_underside_eV": 3.175, "vacuum_level_change_on_adding_sheet_eV": 1.402, "rigid_work_of_separation_J_per_m2": 2.49, "spacing_between_outer_planes_A": 2.278}, "largest_force_eV_per_A": 0.016, "structure_from_learned_potential": {"cell_A": [[3.851, 7.703, 0.0], [-7.703, 3.851, 0.0], [0.0, 0.0, 31.063]], "symbols": ["Bi", "Cl", "Bi", "O", "O", "Cl", "Bi", "Cl", "Bi", "O", "O", "Cl", "Bi", "Cl", "Bi", "O", "O", "Cl", "Bi", "Cl", "Bi", "O", "O", "Cl", "Bi", "Cl", "Bi", "O", "O", "Cl", "Ti", "Ti", "Ti", "Ti", "Ti", "Ti", "N", "N", "N", "N", "N", "N", "Ti", "Ti", "Ti", "Ti", "Ti", "Ti", "N", "N", "N", "N", "N", "N", "Ti", "Ti", "Ti", "Ti", "Ti", "Ti", "N", "N", "N", "N", "N", "N", "Ti", "Ti", "Ti", "Ti", "Ti", "Ti", "N", "N", "N", "N", "N", "N", "Ti", "Ti", "Ti", "Ti", "Ti", "Ti", "N", "N", "N", "N", "N", "N", "Ti", "Ti", "Ti", "Ti", "Ti", "Ti", "N", "N", "N", "N", "N", "N", "Ti", "Ti", "Ti", "Ti", "Ti", "Ti", "N", "N", "N", "N", "N", "N"], "positions_A": [[-4.15, 10.262, 22.642], [-2.273, 12.212, 24.062], [-2.232, 12.274, 20.152], [-4.126, 12.192, 21.382], [-2.223, 10.278, 21.308], [-3.811, 10.693, 18.4], [-4.174, 14.132, 22.7], [-2.246, 16.082, 24.041], [-2.302, 16.067, 20.161], [-4.221, 16.067, 21.38], [-2.226, 14.185, 21.41], [-4.17, 14.126, 18.873], [-0.346, 6.447, 22.642], [1.606, 8.331, 24.042], [1.658, 8.343, 20.162], [-0.341, 8.34, 21.32], [1.603, 6.426, 21.395], [-0.675, 6.001, 18.397], [-0.343, 10.268, 22.656], [1.631, 12.199, 24.063], [1.586, 12.136, 20.153], [-0.32, 12.206, 21.458], [1.583, 10.224, 21.41], [-0.072, 9.795, 18.106], [-0.301, 14.145, 22.653], [1.604, 16.055, 24.043], [1.606, 16.058, 20.096], [-0.3, 16.072, 21.314], [1.582, 14.131, 21.305], [-0.574, 14.609, 18.104], [1.967, 3.813, 15.948], [0.004, -0.012, 15.932], [-0.652, 5.146, 15.932], [-2.612, 1.323, 15.948], [-3.245, 6.423, 15.936], [-5.104, 2.565, 15.937], [-4.174, 4.494, 15.979], [-2.247, 8.346, 16.01], [0.953, 1.895, 16.017], [2.842, 5.711, 15.967], [-1.597, 3.243, 16.017], [0.367, 7.132, 15.967], [-3.531, 8.978, 14.638], [-5.462, 5.122, 14.628], [1.601, 6.419, 14.625], [-0.323, 2.568, 14.651], [-0.967, 7.714, 14.639], [-2.887, 3.866, 14.628], [-1.917, 5.782, 14.578], [0.001, 9.637, 14.551], [-4.495, 7.05, 14.551], [-2.576, 10.905, 14.577], [0.64, 4.488, 14.594], [2.569, 8.346, 14.594], [-5.135, 2.568, 13.061], [-3.21, 6.419, 13.061], [0.0, 0.0, 13.061], [1.926, 3.852, 13.061], [-2.568, 1.284, 13.061], [-0.642, 5.135, 13.061], [0.321, 7.061, 13.027], [-1.605, 3.21, 13.027], [-2.247, 8.345, 13.027], [-4.172, 4.493, 13.027], [2.889, 5.777, 13.027], [0.963, 1.926, 13.027], [-2.889, 3.852, 11.514], [-0.963, 7.703, 11.514], [-5.456, 5.135, 11.514], [-3.53, 8.987, 11.514], [-0.321, 2.568, 11.514], [1.605, 6.419, 11.514], [-1.284, 0.642, 11.517], [0.642, 4.493, 11.517], [-3.852, 1.926, 11.517], [-1.926, 5.777, 11.517], [-6.419, 3.21, 11.517], [-4.493, 7.061, 11.517], [-0.642, 5.135, 9.978], [1.284, 8.987, 9.978], [-3.21, 6.419, 9.978], [-1.284, 10.271, 9.978], [1.926, 3.852, 9.978], [3.852, 7.703, 9.978], [0.963, 1.926, 10.006], [2.889, 5.777, 10.006], [-1.605, 3.21, 10.006], [0.321, 7.061, 10.006], [-4.172, 4.493, 10.006], [-2.247, 8.345, 10.006], [1.605, 6.419, 8.403], [-0.321, 2.568, 8.403], [-0.963, 7.703, 8.403], [-2.889, 3.852, 8.403], [-3.53, 8.987, 8.403], [-5.456, 5.135, 8.403], [-4.493, 7.061, 8.472], [-2.568, 10.912, 8.472], [0.642, 4.493, 8.472], [2.568, 8.345, 8.472], [-1.926, 5.777, 8.472], [0.0, 9.629, 8.472], [0.0, 0.0, 7.138], [1.926, 3.852, 7.138], [-2.568, 1.284, 7.138], [-0.642, 5.135, 7.138], [-5.135, 2.568, 7.138], [-3.21, 6.419, 7.138], [-2.247, 8.345, 7.0], [-4.172, 4.493, 7.0], [2.889, 5.777, 7.0], [0.963, 1.926, 7.0], [0.321, 7.061, 7.0], [-1.605, 3.21, 7.0]]}, "structure_after_dft": {"cell_A": [[3.851, 7.703, 0.0], [-7.703, 3.851, 0.0], [0.0, 0.0, 31.063]], "symbols": ["Bi", "Cl", "Bi", "O", "O", "Cl", "Bi", "Cl", "Bi", "O", "O", "Cl", "Bi", "Cl", "Bi", "O", "O", "Cl", "Bi", "Cl", "Bi", "O", "O", "Cl", "Bi", "Cl", "Bi", "O", "O", "Cl", "Ti", "Ti", "Ti", "Ti", "Ti", "Ti", "N", "N", "N", "N", "N", "N", "Ti", "Ti", "Ti", "Ti", "Ti", "Ti", "N", "N", "N", "N", "N", "N", "Ti", "Ti", "Ti", "Ti", "Ti", "Ti", "N", "N", "N", "N", "N", "N", "Ti", "Ti", "Ti", "Ti", "Ti", "Ti", "N", "N", "N", "N", "N", "N", "Ti", "Ti", "Ti", "Ti", "Ti", "Ti", "N", "N", "N", "N", "N", "N", "Ti", "Ti", "Ti", "Ti", "Ti", "Ti", "N", "N", "N", "N", "N", "N", "Ti", "Ti", "Ti", "Ti", "Ti", "Ti", "N", "N", "N", "N", "N", "N"], "positions_A": [[-4.153, 10.33, 22.845], [-2.283, 12.239, 24.27], [-1.863, 12.263, 20.139], [-4.244, 12.204, 21.666], [-2.121, 10.248, 21.474], [-2.975, 10.705, 17.99], [-4.165, 14.128, 22.838], [-2.217, 16.125, 24.271], [-2.344, 16.035, 20.406], [-4.088, 16.053, 21.668], [-2.129, 14.211, 21.564], [-4.171, 14.131, 18.982], [-0.33, 6.374, 22.846], [1.59, 8.282, 24.27], [1.714, 8.369, 20.404], [-0.328, 8.242, 21.463], [1.61, 6.426, 21.61], [-1.512, 5.99, 17.991], [-0.338, 10.248, 22.908], [1.653, 12.166, 24.27], [1.236, 12.136, 20.142], [-0.315, 12.204, 21.882], [1.499, 10.195, 21.564], [0.119, 9.58, 18.003], [-0.292, 14.158, 22.908], [1.61, 16.057, 24.248], [1.611, 16.053, 20.344], [-0.301, 16.164, 21.462], [1.492, 14.16, 21.479], [-0.759, 14.811, 18.004], [1.956, 3.844, 15.904], [0.06, 0.09, 15.906], [-0.701, 5.046, 15.906], [-2.598, 1.29, 15.904], [-3.203, 6.426, 15.992], [-5.142, 2.561, 15.993], [-4.173, 4.493, 15.926], [-2.247, 8.345, 15.902], [0.945, 1.889, 15.905], [2.851, 5.711, 15.876], [-1.586, 3.247, 15.905], [0.358, 7.128, 15.875], [-3.53, 8.983, 14.561], [-5.434, 5.132, 14.547], [1.605, 6.419, 14.596], [-0.321, 2.568, 14.53], [-0.964, 7.707, 14.561], [-2.911, 3.855, 14.547], [-1.922, 5.772, 14.54], [-0.002, 9.632, 14.538], [-4.491, 7.058, 14.538], [-2.571, 10.918, 14.54], [0.642, 4.493, 14.526], [2.567, 8.345, 14.526], [-5.135, 2.568, 13.023], [-3.21, 6.419, 13.023], [0.0, 0.0, 13.023], [1.926, 3.852, 13.023], [-2.568, 1.284, 13.023], [-0.642, 5.135, 13.023], [0.321, 7.061, 12.981], [-1.605, 3.21, 12.981], [-2.247, 8.345, 12.981], [-4.172, 4.493, 12.981], [2.889, 5.777, 12.981], [0.963, 1.926, 12.981], [-2.889, 3.852, 11.483], [-0.963, 7.703, 11.483], [-5.456, 5.135, 11.483], [-3.53, 8.987, 11.483], [-0.321, 2.568, 11.483], [1.605, 6.419, 11.483], [-1.284, 0.642, 11.485], [0.642, 4.493, 11.485], [-3.852, 1.926, 11.485], [-1.926, 5.777, 11.485], [-6.419, 3.21, 11.485], [-4.493, 7.061, 11.485], [-0.642, 5.135, 9.959], [1.284, 8.987, 9.959], [-3.21, 6.419, 9.959], [-1.284, 10.271, 9.959], [1.926, 3.852, 9.959], [3.852, 7.703, 9.959], [0.963, 1.926, 9.979], [2.889, 5.777, 9.979], [-1.605, 3.21, 9.979], [0.321, 7.061, 9.979], [-4.172, 4.493, 9.979], [-2.247, 8.345, 9.979], [1.605, 6.419, 8.405], [-0.321, 2.568, 8.405], [-0.963, 7.703, 8.405], [-2.889, 3.852, 8.405], [-3.53, 8.987, 8.405], [-5.456, 5.135, 8.405], [-4.493, 7.061, 8.452], [-2.568, 10.912, 8.452], [0.642, 4.493, 8.452], [2.568, 8.345, 8.452], [-1.926, 5.777, 8.452], [0.0, 9.629, 8.452], [0.0, 0.0, 7.103], [1.926, 3.852, 7.103], [-2.568, 1.284, 7.103], [-0.642, 5.135, 7.103], [-5.135, 2.568, 7.103], [-3.21, 6.419, 7.103], [-2.247, 8.345, 6.997], [-4.172, 4.493, 6.997], [2.889, 5.777, 6.997], [0.963, 1.926, 6.997], [0.321, 7.061, 6.997], [-1.605, 3.21, 6.997]]}}], "notes_on_the_results": {"notes": ["in the first cell, the atoms of the sheet's lowest plane lie from 2.08 to 3.06 Å over the contact's top plane, and the barriers are means over places that differ by up to 0.11 eV", "in the second cell, the atoms of the sheet's lowest plane lie from 2.07 to 3.07 Å over the contact's top plane, and the barriers are means over places that differ by up to 0.11 eV", "in the slab's own method the sheet's conduction edge lies at +0.04 eV from the Fermi level, so with 0.1 eV of smearing electrons enter that band and hold the Fermi level there; the electron barrier uses HSE06's edge with its spin–orbit shift, which lies at −0.21 eV from that one", "a negative electron barrier means that there is none, and its size is overstated, by up to 0.21 eV, since in the slab's own method, which has no spin–orbit coupling, that band begins to fill so much later", "a bond in the sheet has changed by over 10%, so the barriers only say where the free sheet's edges would lie"]}, "run_times": ["starting structure from the learned potential PET-MAD, 2 runs (102 to 114 atoms): 65 to 105 s each on 16 vCPUs (AMD EPYC).", "r²SCAN+rVV10 relaxation in our DFT code, 2 runs (102 to 114 atoms): 588 to 745 s each on 60 vCPUs (AMD EPYC).", "r²SCAN+rVV10 single point in our DFT code, 2 runs (102 to 114 atoms): 158 to 172 s each on 60 vCPUs (AMD EPYC).", "r²SCAN+rVV10 single points on the whole and its two parts in our DFT code, 2 runs (102 to 114 atoms): 97 to 107 s each on 60 vCPUs (AMD EPYC).", "HSE06 run on the free sheet of BiOCl for its spin–orbit shifts, without the coupling, started from r²SCAN, in our DFT code (6 atoms): 737 s on 16 vCPUs (Intel Xeon).", "HSE06 run on the free sheet of BiOCl for its spin–orbit shifts, with the coupling, started from r²SCAN, in our DFT code (6 atoms): 1,462 s on 16 vCPUs (Intel Xeon)."]}